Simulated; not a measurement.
{"formula": "BaScIn2", "space_group": "P4/mmm", "property": "plasma frequency and Fermi velocity", "method": {"name": "r²SCAN", "program": "The DFT code and BoltzTraP2 26.3.1", "known_error": "In our tests on 28 metals, its plasma frequencies missed the measured ones by 13% in the median and were mostly too high, most of all in the magnets Fe and FeSn, at 1.7 and 2.6 times the measured."}, "notes": ["BoltzTraP2 interpolated the bands from 405 irreducible k-points. The sums over the Fermi surface are at 300 K, without spin–orbit coupling. The plasma frequency is Drude's, unscreened. All electrons are taken to have one mean free path λ, which isn't calculated. Correlations that make electrons heavier are left out."], "values": {"plasma_frequency_eV": 4.02, "rms_fermi_velocity_1e5_m_per_s": 4.89, "resistivity_times_mean_free_path_1e-16_ohm_m2": 16.8, "lowest_plasma_frequency_eV": 3.01, "highest_plasma_frequency_eV": 4.44, "resistivity_times_mean_free_path_along_best_axis_1e-16_ohm_m2": 14.0, "resistivity_times_mean_free_path_along_worst_axis_1e-16_ohm_m2": 27.7}, "structure": {"cell": {"a": 3.816, "c": 8.056}, "sites": [["Ba", "1a", 0, 0, 0], ["Sc", "1b", 0, 0, 0.5], ["In", "2h", 0.5, 0.5, 0.307]], "relaxed_in": "r²SCAN", "starting_structure": "a calculated one from the Alexandria database"}, "ground_state": {"method": "r²SCAN", "program": "dft", "energy_above_hull_meV_per_atom": 62, "magnetic_order": "none"}, "notes_on_the_results": {"notes": ["The plasma frequency is 4.44 eV in the ab plane and 3.01 along c, with a root mean square of 4.02. On their own k-mesh, these sums have 0.76 states per eV and atom at the Fermi level.", "The resistivity times λ is 14.0 × 10⁻¹⁶ Ω m² in the ab plane and 27.7 along c, with a harmonic mean of 16.8."]}, "run_times": {"this_property": ["r²SCAN single point with band energies, 5 runs (4 atoms, 384 k-points): from 9 s (bands at 72 k-points) to 18 s (bands at 320 k-points) on 4 vCPUs (AMD EPYC), summing to 69 s.", "BoltzTraP2, band interpolation and Boltzmann transport, 3 runs (4 atoms, 5 bands): from 9 s (72 irreducible k-points) to 10 s (405 irreducible k-points) on 4 vCPUs (AMD EPYC), summing to 28 s.", "Together these used 6.5 vCPU-minutes."]}}